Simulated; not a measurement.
{"formula": "PbEuF7", "space_group": "P2_1", "property": "orbital make-up of the electronic states", "method": {"name": "r²SCAN, with Löwdin's projections of the states", "program": "our DFT code", "known_error": "In our tests on 61 crystals, our DFT code and VASP agreed within 0.05 eV on a centre and 1 point on a share nine times in ten, but another choice of orbitals often changes a share by 10 to 60% of itself, and typically moves a centre by 0.1 eV, or by 0.3 for an early metal's d and 0.7 for a metal's p."}, "notes": ["Our DFT code projects the states on free atoms' orbitals, made orthogonal by Löwdin's method, and our own script averages over energy, so counts and shares are approximate.", "A shell's centre is the mean energy of the middle 80% of its filled states, over all its element's atoms, and its marks are the means around their 10% and 90% points. Its count includes its share of the bonds, so a formally empty shell has one too.", "What a shell has below the lowest energy that is counted, as in the 2s bands of N, O and F, is left out, so its count can be short.", "Energies are from the valence-band top, and states are counted down to −12 eV, or −17 for Pb 6s. A shell may have gaps between its marks, so its centre is a mean and needn't be a level. Weight in a distant band can pull a mark far out, and the centre too.", "The shares of the highest filled and the lowest empty state are means over any states that are degenerate with them. Those within 0.3 eV can differ, since a flatter band nearby can outweigh that state.", "The rest of the states lies in shells that aren't named, such as most elements' outer s, or in no orbital, as between the atoms. Most metals' empty p shells aren't projected on, so their neighbours' counts and shares take in part of that weight.", "The d shell of Eu is wide enough to take in part of the neighbours' states, so its weight in the filled states can be too high.", "These states are calculated without spin–orbit coupling, which would split Eu 4f and Pb 6p.", "The remaining notes are on the crystal's structure and ground state.", "r²SCAN puts Eu's filled 4f levels too high, which narrows the gap of a compound of divalent Eu or closes it, and its volume can be 5% too small. It also binds trivalent Eu too weakly, by about 0.6 eV for each Eu atom beyond its usual error, in our test against measurement.", "Beside the open 4f shell of trivalent Ce, Eu or Yb, the gap in r²SCAN usually opens at the 4f levels, and was 4 to 8 times too narrow in our tests on five oxides.", "With spin–orbit coupling a gap in r²SCAN is usually too narrow, so it needn't be nearer the real one than the gap without.", "r²SCAN can choose the wrong magnetic order, or give one to a crystal that really has none."], "caution": "The crystal's structure or ground state is in some doubt; see the notes after the results.", "structure": {"cell": {"a": 6.15, "b": 5.801, "c": 8.375, "beta": 102.25}, "sites": [["Pb", "2a", 0.1892, 0, 0.2717], ["Eu", "2a", 0.344, 0.9918, 0.8113], ["F", "2a", 0.0297, 0.2239, 0.7353], ["F", "2a", 0.0888, 0.7032, 0.7337], ["F", "2a", 0.1241, 0.9857, 0.0197], ["F", "2a", 0.2426, 0.9883, 0.5226], ["F", "2a", 0.3705, 0.3058, 0.2876], ["F", "2a", 0.4693, 0.7954, 0.2893], ["F", "2a", 0.4797, 0.6965, 0.9768]], "relaxed_in": "r²SCAN", "starting_structure": "a guess, made by putting other elements into another crystal's structure, and relaxing or resizing it with learned potentials"}, "values": {"filled_shells": {"Pb 6s": {"electrons_per_atom": 0.8, "centre_eV": -7.19, "lower_mark_eV": -7.3, "upper_mark_eV": -7.1}, "Pb 6p": {"electrons_per_atom": 0.6, "centre_eV": -4.05, "lower_mark_eV": -4.4, "upper_mark_eV": -2.6}, "Eu 5d": {"electrons_per_atom": 0.9, "centre_eV": -3.11, "lower_mark_eV": -4.3, "upper_mark_eV": -2.2}, "Eu 4f": {"electrons_per_atom": 6.1, "centre_eV": -0.57, "lower_mark_eV": -1.8, "upper_mark_eV": -0.1}, "F 2p": {"electrons_per_atom": 5.5, "centre_eV": -2.44, "lower_mark_eV": -4.2, "upper_mark_eV": -1.5}}, "shares_within_0.3_eV_of_the_valence_band_top_percent": {"Eu 4f": 92, "F 2p": 7, "the rest": 1}, "shares_within_0.3_eV_of_the_conduction_band_bottom_percent": {"Eu 4f": 93, "F 2p": 5, "the rest": 1}, "shares_of_the_highest_filled_state_percent": {"Eu 4f": 87, "F 2p": 11, "the rest": 1}, "shares_of_the_lowest_empty_state_percent": {"Eu 4f": 95, "F 2p": 3, "the rest": 1}, "other_spins_edge_below_the_valence_band_top_eV": 1.11, "other_spins_edge_above_the_conduction_band_bottom_eV": 1.97, "top_and_bottom_have_opposite_spins": false}, "ground_state": {"method": "r²SCAN", "program": "our DFT code", "energy_above_hull_meV_per_atom": 6, "magnetic_order": "ferromagnetic", "kind_of_order_is_decided_in_this_method": false}, "notes_on_the_results": {"notes": ["The remaining notes are on the crystal's structure and ground state.", "The crystal lies 6 meV per atom above another structure of this formula, one built by analogy with a form of EuSnF₇, in space group P2_1/c.", "Its Eu has a moment of about 6 μB, which marks it as trivalent, or nearly so. The real trivalent ion has no moment in its ground state, since its orbital moment, which is left out here, cancels its spin. r²SCAN also puts its one empty majority-spin 4f level at or just above the Fermi level, which closes any real gap or makes it far too narrow.", "The magnetic order is undecided, since the lowest states are too close to rank with confidence."]}, "run_times": {"this_property": ["Our DFT code, r²SCAN single point with density of states (18 atoms, 100 k-points, 630-point k-mesh for the density of states, spin-polarised): 9.1 min on 16 vCPUs (Intel Xeon)."]}}